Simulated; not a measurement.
{"formula": "Ba2Cu3P4", "space_group": "Ibam", "property": "plasma frequency and Fermi velocity", "method": {"name": "r²SCAN", "program": "The DFT code and BoltzTraP2 26.3.1", "known_error": "In our tests on 28 metals, its plasma frequencies missed the measured ones by 13% in the median and were mostly too high, most of all in the magnets Fe and FeSn, at 1.7 and 2.6 times the measured."}, "notes": ["BoltzTraP2 interpolated the bands from 698 irreducible k-points. The sums over the Fermi surface are at 300 K, without spin–orbit coupling. The plasma frequency is Drude's, unscreened. All electrons are taken to have one mean free path λ, which isn't calculated. Correlations that make electrons heavier are left out."], "structure": {"cell": {"a": 9.341, "b": 12.358, "c": 6.193}, "sites": [["Ba", "8j", 0.202, 0.3911, 0], ["Cu", "4a", 0, 0, 0.25], ["Cu", "8g", 0, 0.2187, 0.25], ["P", "8j", 0.1324, 0.1215, 0], ["P", "8j", 0.1329, 0.6613, 0]], "relaxed_in": "r²SCAN", "starting_structure": "a calculated one from the Materials Project"}, "values": {"plasma_frequency_eV": 2.91, "rms_fermi_velocity_1e5_m_per_s": 4.83, "resistivity_times_mean_free_path_1e-16_ohm_m2": 29.5, "lowest_plasma_frequency_eV": 2.34, "highest_plasma_frequency_eV": 3.35, "resistivity_times_mean_free_path_along_best_axis_1e-16_ohm_m2": 23.6, "resistivity_times_mean_free_path_along_worst_axis_1e-16_ohm_m2": 39.5}, "ground_state": {"method": "r²SCAN", "program": "dft", "energy_above_hull_meV_per_atom": 0, "magnetic_order": "none"}, "notes_on_the_results": {"notes": ["The plasma frequency is 3.35 eV along a, 2.96 along c and 2.34 along b, with a root mean square of 2.91. On their own k-mesh, these sums have 0.28 states per eV and atom at the Fermi level.", "The resistivity times λ is 23.6 × 10⁻¹⁶ Ω m² along a, 29.4 along c and 39.5 along b, with a harmonic mean of 29.5."]}, "run_times": {"this_property": ["r²SCAN single point with band energies, 7 runs (18 atoms, 160 k-points): from 13 s (bands at 54 k-points) to 54 s (bands at 698 k-points) on 16 vCPUs (AMD EPYC), summing to 3.8 min.", "BoltzTraP2, band interpolation and Boltzmann transport, 4 runs (18 atoms, 3 bands): from 2 s (54 irreducible k-points) to 4 s (698 irreducible k-points) on 4 vCPUs (AMD EPYC), summing to 11 s.", "Together these used 62 vCPU-minutes."]}}